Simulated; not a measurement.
{"formula": "RbIn(SO4)2", "space_group": "C2/m", "property": "spin–orbit splittings at the band edges", "method": {"name": "r²SCAN with spin–orbit coupling", "program": "dft", "known_error": "In our tests on 11 semiconductors with no atom heavier than tellurium, r²SCAN's split-off energies were typically 5% under the measured ones (in Carrier and Wei, arXiv:cond-mat/0403409), while its gaps are usually too narrow, and its spin splittings have had only one test against measurement (Sakano et al., arXiv:1205.3005)."}, "notes": ["The bands, and so the gap, were made self-consistent with spin–orbit coupling, with no atom moved.", "The crystal has an inversion, which with time reversal keeps every level twofold, so no band's spins are split.", "Coordinates of k are in the reciprocal axes of the conventional cell.", "The remaining notes are on the crystal's structure and ground state.", "The gap in r²SCAN is typically 20 to 30% too narrow, by our tests."], "values": {"r²SCAN_gap_without_the_coupling_eV": 4.82, "r²SCAN_gap_with_the_coupling_eV": 4.82, "valence_top_at": "zone-boundary point k = (1, 0, 0)", "conduction_bottom_at": "Γ", "valence_spin_splitting_meV": 0, "valence_spin_splitting_coefficient_α_eV_Å": 0, "conduction_spin_splitting_meV": 0, "conduction_spin_splitting_coefficient_α_eV_Å": 0}, "structure": {"cell": {"a": 8.33, "b": 5.329, "c": 8.357, "beta": 96.03}, "sites": [["Rb", "2a", 0, 0, 0], ["In", "2c", 0, 0, 0.5], ["S", "4i", 0.3781, 0, 0.699], ["O", "4i", 0.2544, 0, 0.5582], ["O", "4i", 0.3135, 0, 0.8531], ["O", "8j", 0.0178, 0.2734, 0.3136]], "relaxed_in": "r²SCAN", "starting_structure": "a calculated one from the Open Quantum Materials Database"}, "ground_state": {"method": "r²SCAN", "program": "dft", "energy_above_hull_meV_per_atom": 0, "magnetic_order": "none"}, "notes_on_the_results": {"notes": ["Without the coupling, neither edge is a threefold level that lies clear of the other bands, so no split-off energy is given."]}, "run_times": {"this_property": ["r²SCAN+SOC single point with band energies (12 atoms, 50 k-points, with a search for the band edges over many further k-points): 8 s on 16 vCPUs (AMD EPYC)."]}}